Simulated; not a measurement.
{"title": "Selective deposition: a molecule's loss from a full layer of HCOOH [formic acid] on bare TiN(100), by H₂ [hydrogen]", "notation": "A star marks what is bound to the surface. Where an atom or a bond is called the face's, it may be the layer's.", "scope": "Only a few sorts of loss were searched, and “the by-product” is whatever leaves the layer. The co-reactant has to react within the layer. Any that splits elsewhere on the metal and diffuses in is left out. No other isomer of what leaves was searched.", "series": [{"series": "Selective deposition: a molecule's loss from a layer of HCOOH [formic acid] on each surface, by H₂ [hydrogen]", "what_changes": "the surface"}, {"series": "Selective deposition: a molecule's loss from a layer of each inhibitor on bare TiN(100), by H₂ [hydrogen]", "what_changes": "the inhibitor"}, {"series": "Selective deposition: a molecule's loss from a layer of HCOOH [formic acid] on bare TiN(100), by each co-reactant", "what_changes": "the co-reactant"}], "method": {"slab": "The slab was cut from the bulk crystal, with 4 atomic layers. The lowest 2 are held at the bulk's places. Its pattern was then repeated in a wider cell. It carries a layer of CHO₂ from HCOOH, held by O–Ti bonds (HCOOH → CHO₂* + ½ H₂), with 10 in the cell, or 5.6 per nm². Learned potentials proposed that packing, and it's full by our own criterion. For each sort of loss up to three molecules were tried, from the half that the potential finds better held (or the nearest pairs, for a disulfide), and the easiest is given. A weaker one may go sooner, and the last ones later. For this record DFT relaxed all but the 80 held atoms of the slab's 200 (Ti₈₀C₁₀H₁₀N₈₀O₂₀), in a periodic cell of 13.36 by 13.36 Å at 90° (1.78 nm²) that is 25 Å high.", "dft": "Plane-wave PAW DFT, with a cutoff of 540 eV (around which the plane waves fade out), a 2×2 mesh of k-points shifted from Γ by 0.5 and 0.5 of a step, Gaussian smearing of 0.2 eV and a dipole correction. Each gas is one molecule in a box, at the same cutoff. Structures were converged on r²SCAN+rVV10's own forces, to 0.03 eV/Å unless a doubt says otherwise, by our optimiser, in which a learned potential only chooses the next point. Each energy is then a single point with a search for lower electronic states, magnetic ones included. The values in optB88-vdW, rev-vdW-DF2 and RPBE are such single points on r²SCAN+rVV10's structures, and not those methods' own minima or saddles. RPBE has no dispersion term, so can put a state that dispersion binds, as it does a large adsorbed molecule, far too high.", "search_for_poses": "The bound state is the lowest unreacted one that the searches for reactions met, so only places near the reacting sites were tried.", "search_for_reactions": "The sorts of reaction were chosen by rule, from the molecule's groups and the face's sites. Each was searched with the potential PET-MAD (PET-MAD-S 1.6, learned from r²SCAN without spin), with D3(BJ) added, from many docked starts at a few sites of each kind, by climbing from half-made bonds and by driving them. DFT followed the likeliest paths of the likeliest sorts, going by their tops and by how firmly their products are held. A product is its own path's, and a lower one may lie at another site. A saddle has a negative curvature in DFT, and was followed down on both sides. No barrier was searched for between the gas, the bound state and a path's own start. A lower path, or another reaction altogether, may exist.", "warnings": "The optimiser's points go through the program's interface for dynamics, which can warn of a trajectory's energy whenever the search jumps to an unrelated structure. A real change of electronic state at a given structure shows against its single point, and is then listed as a doubt.", "states": "All of these are r²SCAN+rVV10's, unless a key names another method. An atom's number is its place in the cell, and a bonded neighbour is any atom within about 1.3 times the sum of the covalent radii, which at a saddle can be a mere contact. Energies count from the surface before the step, with any arriving gas far away. An imaginary wavenumber is from DFT's curvature along a direction that the optimiser's model gave, so its size is a lower limit. Where a molecule has no bound empty level, its LUMO is a state of its box. The dipole is the whole cell's, and is positive where its positive end is on top. Lists of vibrations hold the other atoms still, and so can give a smaller imaginary one. Positions are those of the molecule and the atoms that hold it, with the vacuum along +z."}, "known_errors": ["This method's transition states missed our check against measurements: r²SCAN+rVV10 put 18 of 19, mostly of small molecules on silicon and metals, lower against the gas than experiments do, and was off by 0.38 eV on average (76% of their mean size, or 3.7 decades in a rate at 250 °C), and rev-vdW-DF2 by 0.30 eV (59%). A second check judged r²SCAN+rVV10's mean errors by pass marks that we fixed beforehand. Its measurements are mostly of small molecules, and its desorptions mostly of weakly bound ones, near 200 K. The 55 free-energy barriers to desorption from metals were 22% off, mostly too high, which passes, but is no better than guessing one value for all (rev-vdW-DF2 was 30% off, mostly too low, and misses). Without Au and Ag r²SCAN+rVV10's error is 32%, which would miss. The 31 on bare oxides and graphite were 18% off, which passes (rev-vdW-DF2 was 29% off, and misses). The 20 prefactors of desorption were 1.5 decades off, mostly too high, which only just passes, but is no better than guessing one value for all. The 16 free-energy barriers to a first reaction on metals were 26% off, mostly too low, which misses (rev-vdW-DF2 was 26% off, mostly too low, and misses). The 14 free-energy barriers to a layer's decomposition on metals were 51% off, mostly too high, which misses, and is no better than guessing one value for all (rev-vdW-DF2 was 50% off, and misses). The worst was four times too high, in a perfect layer that left its fragments no free site, and 3 more layers gave no value. The 10 chances that a precursor reacts at a collision were 4.2 decades off, too high in 8, which misses, and is no better than guessing one value for all (rev-vdW-DF2 was 4.0 decades off, too high in 8, and misses). About half of those references are our estimates from the dose that saturates a face, whereas the calculation is for its best site. The 12 chances that H₂ or CH₄ reacts at a collision with a metal were 1.6 decades off, too high in 12, which passes (rev-vdW-DF2 was 1.0 decades off, too high in 10, and passes). The 43 full layers' densities were 27% off, which misses. On metals the outcome was right for 42 of 43 molecules that react on heating, and 18 of 27 that leave whole, which misses. Another 5 of its slowest cases hadn't ended. No rate was checked for a precursor of Mo, Ru or Hf, on a native oxide, or for any precursor on a layer.", "Outside the rates, energies are electronic ones, extrapolated to no smearing, with no zero-point, thermal or entropy terms and no spin–orbit coupling. They hold for this slab and coverage, and the slab's size wasn't varied for this case.", "The layer is one small, perfect patch, and its neighbours' rearranging adds noise to every energy. A molecule beside a gap, a step or an earlier loss may go much sooner. One that has made further bonds to the face or to its neighbours, which this layer leaves out, may go much later.", "These are calculated steps on ideal slabs, and no forecast of whether or where a film grows, even where the methods agree. A rule that we built on such steps called 22 of 50 published cases of selective deposition rightly (44%), where always saying “no selectivity” gets 25."], "binding": {"value": {"quantity": "adsorption energy, which is negative where it binds. With its sign turned it's the barrier to desorption, if none lies in the way of adsorption", "eV": {"r²SCAN+rVV10": -0.08, "optB88-vdW": -0.11, "rev-vdW-DF2": -0.09, "RPBE": 0.0}, "agreement": "The slab's 3 methods with dispersion agree on the sign, and span 0.03 eV, about a value near zero."}, "held_by": "no bond or hydrogen bond, going by distances", "shortest_distances_Å": {"its H to the face's O": 2.74}, "states": {"the surface alone": {"bonded_neighbours_Å": {"O171": "C170 1.26, Ti129 2.05", "O187": "C186 1.26, Ti130 2.05"}, "bader_charges_e": {"O171": -1.24, "O187": -1.24}, "work_function_eV": 3.48, "dipole_e_Å": -0.98}, "the free molecule": {"bonded_neighbours_Å": {"H201": "H202 0.74"}, "bader_charges_e": {"H201": 0.0}, "homo_lumo_gap_eV": {"r²SCAN+rVV10": 10.91}}, "the bound molecule": {"bonded_neighbours_Å": {"O171": "C170 1.26, Ti129 2.05", "O187": "C186 1.26, Ti130 2.05", "H201": "H202 0.75"}, "bader_charges_e": {"O171": -1.24, "O187": -1.24, "H201": 0.04, "sum over the atoms from the gas": 0.0}, "work_function_eV": 3.5, "dipole_e_Å": -1.0}}, "vibrations": {"method": "r²SCAN+rVV10, harmonic, with imaginary wavenumbers written as negative", "moving_atoms": "H2", "zero_point_energy_less_the_reactants_eV": 0.06, "wavenumbers_per_cm": [4370, 339, 269, 168, 93, 82]}, "positions_Å": "Ti129 2.67 8.02 12.37; Ti130 5.34 9.35 12.36; C170 1.36 7.34 14.95; O171 2.36 7.85 14.39; C186 6.65 10.05 14.95; O187 5.65 9.53 14.39; H201 4.01 8.67 16.42; H202 4.03 8.66 17.17"}, "reactions": [{"sort": "the group's replacement by the co-reactant", "equation": "CHO₂* + H₂ → HCOOH + H*", "reacting_bonds": {"where_the_path's_search_began": "at a Ti atom bonded to five N and one O, for the first molecule that was tried", "bonds_to_form": ["H202–O183"], "bonds_to_break": ["H201–H202"], "pairs_that_the_search_drew_together": ["H201–Ti124"], "bonds_free_to_break_or_stay": ["O181–Ti125", "O183–Ti124"]}, "outcome": "One saddle was found on the path.", "doubts": ["Some of these results are doubtful; see the notes after them."], "values": [{"quantity": "barrier, from the bound molecule to the highest saddle", "eV": {"r²SCAN+rVV10": 1.96, "optB88-vdW": 2.05, "rev-vdW-DF2": 1.98, "RPBE": 2.15}, "agreement": "The slab's 3 methods with dispersion span 0.09 eV, or 5% of r²SCAN+rVV10's value."}, {"quantity": "energy of the highest saddle, from the reactants apart", "eV": {"r²SCAN+rVV10": 1.88, "optB88-vdW": 1.94, "rev-vdW-DF2": 1.9, "RPBE": 2.16}, "agreement": "The slab's 3 methods with dispersion agree on the sign, and span 0.06 eV, or 3% of r²SCAN+rVV10's value. RPBE, without dispersion, has the same sign as r²SCAN+rVV10."}, {"quantity": "reaction energy with all the products on the surface, from the reactants apart", "eV": {"r²SCAN+rVV10": 1.64, "optB88-vdW": 1.67, "rev-vdW-DF2": 1.64, "RPBE": 1.73}, "agreement": "The slab's 3 methods with dispersion agree on the sign, and span 0.03 eV, or 2% of r²SCAN+rVV10's value. RPBE, without dispersion, has the same sign as r²SCAN+rVV10."}, {"quantity": "reaction energy with the by-product in the gas, from the reactants apart", "eV": {"r²SCAN+rVV10": 2.87, "optB88-vdW": 2.84, "rev-vdW-DF2": 2.7, "RPBE": 1.97}, "agreement": "The slab's 3 methods with dispersion agree on the sign, and span 0.17 eV, or 6% of r²SCAN+rVV10's value. RPBE, without dispersion, has the same sign as r²SCAN+rVV10."}, {"quantity": "desorption energy of the by-product, which includes the surface's relaxation afterwards, with no barrier searched for", "eV": {"r²SCAN+rVV10": 1.23, "optB88-vdW": 1.17, "rev-vdW-DF2": 1.06, "RPBE": 0.24}, "agreement": "The slab's 3 methods with dispersion agree on the sign, and span 0.17 eV, or 14% of r²SCAN+rVV10's value. RPBE, without dispersion, has the same sign as r²SCAN+rVV10."}], "states": [{"state": "the path's start", "is": "a minimum", "energy_eV": 0.86, "lengths_Å": {"H202–O183": 2.04, "H201–H202": 0.77, "H201–Ti124": 2.09, "O181–Ti125": 1.89, "O183–Ti124": 3.99}}, {"state": "the saddle", "is": "a saddle", "energy_eV": 1.88, "lengths_Å": {"H202–O183": 1.05, "H201–H202": 1.3, "H201–Ti124": 1.82, "O181–Ti125": 2.17, "O183–Ti124": 3.47}, "angles_deg": {"H201–H202–O183": 150, "Ti124–O183–H202": 44}, "imaginary_wavenumber_per_cm": 150, "bonded_neighbours_Å": {"Ti124": "H201 1.82, N159 2.09, N156 2.10, N157 2.14, N160 2.14, N104 2.15", "Ti125": "N105 2.09, N143 2.10, N148 2.10, N157 2.12, N160 2.13, O181 2.17", "O181": "C182 1.24, Ti125 2.17", "O183": "H202 1.05, C182 1.29", "H201": "Ti124 1.82", "H202": "O183 1.05"}, "bader_charges_e": {"Ti124": 1.91, "Ti125": 1.96, "O181": -1.26, "O183": -1.19, "H201": -0.51, "H202": 0.57}, "work_function_eV": 3.58, "dipole_e_Å": -1.09}, {"state": "the path's end", "is": "a minimum", "energy_eV": 1.64, "lengths_Å": {"H202–O183": 0.97, "H201–H202": 2.97, "H201–Ti124": 1.76, "O181–Ti125": 2.12, "O183–Ti124": 4.47}, "bonded_neighbours_Å": {"Ti124": "H201 1.76, N159 2.09, N156 2.11, N160 2.14, N157 2.14, N104 2.17", "Ti125": "N105 2.09, N143 2.10, N148 2.11, N157 2.11, N160 2.12, O181 2.12", "O181": "C182 1.22, Ti125 2.12", "O183": "H202 0.97, C182 1.32", "H201": "Ti124 1.76", "H202": "O183 0.97"}, "bader_charges_e": {"Ti124": 1.92, "Ti125": 1.97, "O181": -1.25, "O183": -1.15, "H201": -0.49, "H202": 0.6}, "work_function_eV": 3.33, "dipole_e_Å": -0.84}, {"state": "the surface after the step", "is": "a minimum", "lengths_Å": {"H201–Ti124": 1.73}, "bonded_neighbours_Å": {"Ti124": "H201 1.73, N159 2.11, N157 2.11, N156 2.12, N160 2.13, N104 2.23", "Ti125": "N105 1.98, N148 2.10, N143 2.10, N157 2.10, N160 2.11", "H201": "Ti124 1.73"}, "bader_charges_e": {"Ti124": 1.93, "Ti125": 1.88, "H201": -0.47}, "work_function_eV": 3.63, "dipole_e_Å": -1.14}, {"state": "the leaving gas", "is": "a molecule of CH₂O₂", "lengths_Å": {"H202–O183": 0.97}, "bonded_neighbours_Å": {"O181": "C182 1.20", "O183": "H202 0.97, C182 1.34", "H202": "O183 0.97"}, "bader_charges_e": {"O181": -1.21, "O183": -1.15, "H202": 0.59}, "homo_lumo_gap_eV": {"r²SCAN+rVV10": 6.06}}], "vibrations_at_its_top": {"method": "r²SCAN+rVV10, harmonic, with imaginary wavenumbers written as negative", "moving_atoms": "CH3O2", "zero_point_energy_less_the_reactants_eV": 0.14, "wavenumbers_per_cm": [3038, 2424, 1665, 1423, 1407, 1351, 1138, 1043, 1009, 766, 632, 456, 283, 219, 147, 125, 89, -150]}, "positions_Å": {"the saddle": "N104 1.33 10.69 10.24; N105 4.00 12.02 10.26; Ti124 1.29 10.68 12.39; Ti125 4.01 12.04 12.35; N143 4.66 14.04 12.27; N148 6.00 11.38 12.28; N156 -0.70 11.36 12.34; N157 1.99 12.70 12.37; N159 0.64 8.69 12.29; N160 3.33 10.02 12.37; O181 4.17 12.18 14.50; C182 3.07 11.87 14.97; O183 2.84 10.71 15.49; H184 2.22 12.57 14.92; H201 0.99 10.52 14.18; H202 1.87 10.50 15.13", "the surface after the step": "N104 1.33 10.69 10.23; N105 4.00 12.02 10.24; Ti124 1.33 10.70 12.45; Ti125 3.99 12.02 12.22; N143 4.65 14.02 12.29; N148 5.98 11.38 12.29; N156 -0.68 11.36 12.36; N157 2.00 12.70 12.35; N159 0.65 8.70 12.30; N160 3.34 10.03 12.35; H201 1.35 10.70 14.18"}, "notes_on_the_results": {"doubts": ["The path's start lies 0.94 eV above the adsorbed complex. No path up to it was converged, so a higher saddle may lie there."]}}], "rates": {"about": "Rates are by transition-state theory, from each named method's energies on r²SCAN+rVV10's structures, with a value for each temperature. The spread is the range of the methods' logarithms. rev-vdW-DF2 and optB88-vdW are close kin, so their agreement shows little. Gases are ideal, with their translation, rigid rotation, symmetry number and spin. Calculated vibrations are r²SCAN+rVV10's harmonic ones, of the whole molecule and of the surface's light atoms that it engages. A small imaginary one counts as real, and any under 50 cm⁻¹ is raised to that. Every site is taken to cover 0.2 nm², to match the calculated one, to ignore its neighbours and to trap each molecule that strikes it while it's empty. Desorption follows from that by detailed balance. “At once” marks a constant over kT/h, about 10¹³ s⁻¹, where this theory fails and no spread is given. A reaction's rate is how fast an unreacted site is converted for good, if that were its only reaction. A layer's group that leaves as a molecule counts as lost only once it's in the gas. The rate includes the wait for a molecule, so it can't exceed the collisions, and methods that all reach that limit may still differ on the barrier. Tunnelling, other conformers and a weakly bound molecule's free gliding are left out, so the spread isn't the whole error. These are single steps on an ideal face, and not rates of growth.", "celsius": [150, 250, 350, 450], "gas_pressure_Pa": 10, "log10_collisions_with_a_site_per_second": [5.3, 5.2, 5.2, 5.1], "the_whole_molecule": {"vibrations": "calculated", "entropy_of_adsorption_J_per_mol_K_at_250_C_and_1_bar": -71, "desorption": {"log10_prefactor_per_second_at_250_C": 12.7, "arrhenius_activation_energy_eV_at_250_C": {"optB88-vdW": 0.02}, "log10_rate_constant_per_second": {"r²SCAN+rVV10": [12.9, 12.9, 12.8, 12.8], "rev-vdW-DF2": [12.8, 12.8, 12.8, 12.7], "optB88-vdW": [12.5, 12.6, 12.6, 12.6], "spread": [0.4, 0.3, 0.2, 0.2]}}, "log10_share_of_sites_taken_if_it_did_not_react": {"r²SCAN+rVV10": [-7.6, -7.7, -7.7, -7.6], "rev-vdW-DF2": [-7.5, -7.6, -7.6, -7.6], "optB88-vdW": [-7.3, -7.4, -7.4, -7.4], "spread": [0.3, 0.3, 0.3, 0.2]}}, "reactions": [{"equation": "CHO₂* + H₂ → HCOOH + H*", "vibrations": "calculated", "over_its_transition_state_from_the_bound_molecule": {"log10_prefactor_per_second_at_250_C": 10.4, "arrhenius_activation_energy_eV_at_250_C": {"r²SCAN+rVV10": 1.95, "rev-vdW-DF2": 1.98, "optB88-vdW": 2.05}, "log10_rate_constant_per_second": {"r²SCAN+rVV10": [-12.8, -8.4, -5.4, -3.2], "rev-vdW-DF2": [-13.2, -8.6, -5.6, -3.4], "optB88-vdW": [-13.9, -9.3, -6.1, -3.8], "spread": [1.1, 0.9, 0.7, 0.6]}}, "log10_reverse_rate_constant_per_second": {"r²SCAN+rVV10": [10.3, 10.7, 10.9, 11.1], "rev-vdW-DF2": [10.1, 10.5, 10.8, 11.0], "optB88-vdW": [9.9, 10.4, 10.7, 10.9], "spread": [0.4, 0.3, 0.2, 0.2]}, "desorption_of_its_by_product": {"log10_prefactor_per_second_at_250_C": 17.1, "arrhenius_activation_energy_eV_at_250_C": {"r²SCAN+rVV10": 1.11, "rev-vdW-DF2": 0.94, "optB88-vdW": 1.05}, "log10_rate_constant_per_second": {"r²SCAN+rVV10": [3.9, 6.4, 8.1, 9.3], "rev-vdW-DF2": [5.9, 8.0, 9.5, 10.5], "optB88-vdW": [4.6, 7.0, 8.6, 9.7], "spread": [2.0, 1.6, 1.4, 1.2]}}, "log10_chance_that_a_colliding_molecule_reacts_before_it_leaves": {"r²SCAN+rVV10": [-32.2, -25.5, -21.0, -17.8], "rev-vdW-DF2": [-30.1, -23.9, -19.7, -16.7], "optB88-vdW": [-31.8, -25.2, -20.8, -17.6], "spread": [2.1, 1.6, 1.3, 1.1]}, "log10_rate_per_site_per_second": {"r²SCAN+rVV10": [-26.9, -20.3, -15.8, -12.6], "rev-vdW-DF2": [-24.9, -18.7, -14.5, -11.6], "optB88-vdW": [-26.6, -20.0, -15.6, -12.5], "spread": [2.0, 1.6, 1.3, 1.0]}}]}, "run_times": ["r²SCAN+rVV10 relaxation, with the learned potential PET-MAD choosing the steps, 4 runs (197 to 202 atoms): 265 to 875 s each on 16 vCPUs (AMD EPYC, Intel Xeon).", "r²SCAN+rVV10 single point, with a search for lower electronic states, 7 runs (197 to 202 atoms): 896 to 4,116 s each on 16 vCPUs (AMD EPYC, Intel Xeon).", "r²SCAN+rVV10 relaxation of a molecule in the DFT code, with the learned potential PET-MAD choosing the steps, 2 runs (2 to 5 atoms): 13 to 33 s each on 8 vCPUs (AMD EPYC, Intel Xeon).", "r²SCAN+rVV10 single point of a molecule in the DFT code, with a search for lower electronic states, 2 runs (2 to 5 atoms): 18 to 31 s each on 8 vCPUs (AMD EPYC, Intel Xeon).", "search for the step's paths with the learned potential PET-MAD and D3(BJ) (202 atoms): 6,188 s on 32 vCPUs (AMD EPYC).", "r²SCAN+rVV10 search for saddles and their ends in the DFT code, with the learned potential PET-MAD choosing the steps (202 atoms): 5,867 s on 16 vCPUs (AMD EPYC).", "anneals by molecular dynamics, and relaxations with a learned potential, and not DFT (197 atoms): 69 s on one shared H100.", "rev-vdW-DF2 single point of a molecule in the DFT code, with a search for lower electronic states, 2 runs (2 to 5 atoms): 10 to 28 s each on 8 vCPUs (AMD EPYC, Intel Xeon).", "optB88-vdW single point of a molecule in the DFT code, with a search for lower electronic states, 2 runs (2 to 5 atoms): 10 to 28 s each on 8 vCPUs (AMD EPYC, Intel Xeon).", "RPBE single point of a molecule in the DFT code, with a search for lower electronic states, 2 runs (2 to 5 atoms): 6 to 17 s each on 8 vCPUs (AMD EPYC, Intel Xeon).", "rev-vdW-DF2 single point, with a search for lower electronic states (200 atoms): 726 s on 16 vCPUs (Intel Xeon).", "optB88-vdW single point, with a search for lower electronic states (200 atoms): 961 s on 16 vCPUs (Intel Xeon).", "RPBE single point, with a search for lower electronic states (200 atoms): 526 s on 16 vCPUs (AMD EPYC).", "rev-vdW-DF2 single points on 4 structures in the DFT code, with a search for lower electronic states (202 atoms): 1,652 s on 16 vCPUs (AMD EPYC).", "optB88-vdW single points on 4 structures in the DFT code, with a search for lower electronic states (202 atoms): 2,207 s on 16 vCPUs (AMD EPYC).", "RPBE single points on 4 structures in the DFT code, with a search for lower electronic states (202 atoms): 1,962 s on 16 vCPUs (Intel Xeon).", "r²SCAN+rVV10 force constants by finite differences in the DFT code, 5 runs (197 to 202 atoms): 564 to 2,810 s each on 16 vCPUs (AMD EPYC, Intel Xeon).", "r²SCAN+rVV10 force constants by finite differences in the DFT code, 2 runs (2 to 5 atoms): 25 to 188 s each on 8 vCPUs (AMD EPYC, Intel Xeon)."]}